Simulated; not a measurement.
{"formula": "Ca4Bi2O", "space_group": "I4/mmm", "property": "point defect", "of": {"defect": "Li on Ca's site", "site": ["Ca", "4c", 0, 0.5, 0]}, "method": {"name": "DD-RSH-CAM supercell at one k-point, with the atoms held where r²SCAN+rVV10 left them after a search in PBEsol, and corrected for its size", "program": "VASP 6.6.1, with our DFT code for the band gap and the permittivities, and pydefect 0.10.1 for the correction", "known_error": "Four deep acceptors' levels were 0.4 to 1.2 eV deeper than measured."}, "notes": ["Only the nearest neighbours are listed, so longer bonds may be left out.", "The remaining notes are on the crystal's structure and ground state.", "Without spin–orbit coupling, the gap in r²SCAN+rVV10 of a compound of Pb, Bi or Po can be far wider than the real one, as it is in PbTe and Bi₂Te₃.", "With spin–orbit coupling a gap in r²SCAN+rVV10 is usually too narrow, so it needn't be nearer the real one than the gap without."], "caution": "Some of these results are doubtful; see the notes after them.", "structure": {"cell": {"a": 4.715, "c": 16.432}, "sites": [["Ca", "4c", 0, 0.5, 0], ["Ca", "4e", 0, 0, 0.1632], ["Bi", "4e", 0, 0, 0.3594], ["O", "2a", 0, 0, 0]], "relaxed_in": "r²SCAN+rVV10", "starting_structure": "a calculated one from the Materials Project"}, "values": {"host_band_gap_eV": 1.55, "stable_charges": [0, -1], "transition_levels": [{"charges": "0/-1", "above_valence_band_eV": 0.0, "below_conduction_band_eV": 1.55, "kind": "shallow acceptor"}]}, "ground_state": {"method": "r²SCAN+rVV10", "program": "our DFT code", "energy_above_hull_meV_per_atom": 0, "magnetic_order": "none"}, "notes_on_the_results": {"notes": ["Charges from +1 to −1 were calculated, in a supercell of 49 atoms whose images lie 10.5 Å apart. There, at one mean-value k-point, away from Γ, VASP relaxed nine defect structures with PBEsol, and then, with r²SCAN+rVV10, the best at each charge that the defect held. A relaxation stops, often at its first step in the second functional, once it is predicted to gain under 4 meV more in the first or 8 meV in the second, and that gain is counted. One that runs out of steps may have up to 50 meV left. The size correction (after Kumagai and Oba) uses a static permittivity of 18 to 44 by axis. Of two sites it is on the one that is lowest at a charge of −1, by 0.19 eV in PBEsol. Its other charges were started only there, and on another site its levels may differ.", "VASP then ran DD-RSH-CAM on two of the defect's structures and on the perfect cell, with the atoms held. Those are the states that were stable in r²SCAN or might become so, and the hybrid hasn't tested any other charge. The valence-band top is the perfect cell's highest level, moved by r²SCAN's step from its k-point to the true top, and the gap of 1.5 eV is DD-RSH-CAM's by our DFT code. These values leave out spin–orbit coupling, which narrows the ground state's gap by 0.52 eV. DD-RSH-CAM's share of exact exchange falls from 100% at short range to 12% at long range, which is the inverse of the crystal's electronic permittivity, and is half way between at 0.4 Å.", "As the Fermi level rises through the gap, the defect's charge goes from 0 to −1. (0/−1) is shallow: no deeper state of its hole was found, and a hydrogen-like model with a calculated band mass of 0.34 free-electron masses binds it by under 0.01 eV. No positive state was found to be stable in the gap.", "Counting from the valence-band top, the study from r²SCAN+rVV10's energies, in HSE06's gap of 1.4 eV, has (0/−1) shallow, under 0.01 eV from the valence-band top by a hydrogen-like model.", "At a charge of −1, it has 2 O at 2.36 to 2.39 Å and 4 Bi at 3.32 Å, where Ca had 2 O at 2.36 Å and 4 Bi at 3.30 Å.", "In DD-RSH-CAM some of the charge is in a band at a charge of 0, so that state is left out.", "These further numbers aren't settled. A state at a charge of 0 isn't counted, since some of the charge is in a band. If it is counted, then by DD-RSH-CAM's own states, at 0 and −1, (0/−1) lies 0.03 eV above the valence-band top. The energy of so spread a hole depends on the cell. At its one k-point, the perfect crystal's highest filled level lies 0.27 eV below the valence-band top, and the hole gains up to 0.20 eV by exchange with itself.", "A shallow level's depth isn't the hybrid's own, since the model takes its mass and permittivity from the study in r²SCAN. In our tests on nine oxides of Zn, Cd or main-group metals, DD-RSH-CAM's gap was always wider than the measured one, by 0.7 eV on average. So this gap may be too wide, and levels may lie nearer one edge or both than is given."]}, "run_times": {"this_property": ["Our DFT code, r²SCAN DFPT permittivity and Born charges with their ground state (7 atoms, 147 k-points, 1,176-point k-mesh for the density and further k-points of its own for the field's response): 1.7 min on 16 vCPUs (AMD EPYC).", "Our DFT code, RPA@r²SCAN dielectric matrix at one q-point with its ground state (7 atoms, 9 k-points, 762 empty bands, 150 eV screening cutoff): 11 s on 16 vCPUs (AMD EPYC).", "Our DFT code, DD-RSH-CAM single point (7 atoms, 147 k-points): 66 s on 16 vCPUs (AMD EPYC).", "Our DFT code, DD-RSH-CAM's screened stand-in single point with band energies (7 atoms, 147 k-points, bands at 3 k-points): 95 s on 16 vCPUs (AMD EPYC).", "Our DFT code, r²SCAN single point, 2 runs (7 atoms): 5 s (75 k-points) and 6 s (243 k-points) on 4 vCPUs (AMD EPYC).", "Our DFT code, r²SCAN single point with band energies, 4 runs (7 atoms): from 5 s (75 k-points, bands at 12 k-points) to 8 s (75 k-points, bands at 39 k-points) on 4 vCPUs (AMD EPYC), summing to 25 s.", "Our DFT code, HSE06 single point with band energies (7 atoms, 147 k-points, bands at 3 k-points): 61 s on 16 vCPUs (AMD EPYC).", "Our DFT code, r²SCAN DFPT Γ-point phonons, permittivity and Born charges with their ground state (7 atoms, 147 k-points, 1,176-point k-mesh for the density and further k-points of its own for the field's response): 82 s on 16 vCPUs (AMD EPYC).", "Our DFT code, r²SCAN DFPT Γ-point phonons with their ground state (7 atoms, 512 k-points): 41 s on 16 vCPUs (AMD EPYC).", "pydefect, finite-size charge corrections, 9 runs: 2 to 4 s each on 4 vCPUs (AMD EPYC), summing to 22 s.", "Its runs, timed or not, include those on the perfect crystal, and the semilocal search for the defect's structures."]}}